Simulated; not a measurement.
{"material": "amorphous SiO₂/largely crystalline HfO₂ with an oxide layer of 50% Ca and 50% U", "family": "dipole layers between amorphous silica and largely crystalline hafnia", "design": {"dopant": "U", "codopant": "Ca", "share": 50}, "added_cations_1e14_per_cm2": {"Ca": 3.63, "U": 3.63}, "method": "Learned potentials made this structure. NEP89 quenched the two films, and PET-MAD relaxed them, and then, with every mass set to 25 u, melted the middle of the stack at 5000 K, held it at 3200 K for 4.5 ps, cooled it to 1400 K in 9 ps and then to 100 K, and relaxed it. r²SCAN at 500 eV (PAW, Γ point, dipole correction) then relaxed it for up to 12 steps, towards 0.12 eV/Å. Atoms tagged 0 stayed where the potentials put them, and those tagged 2 moved as one body. The undoped stacks' and crystalline oxides' values were calculated beforehand in the DFT code, with the same PAW files. A threshold shift is the vacuum step of a blank, which is the same stack with a layer of HfO₂, less this stack's.", "check_against_measurements": "This method missed its check: for six elements, differences between mean shifts were 0.32 V off, where 0.25 was allowed and predicting no change gives 0.44. That supports a large change's direction, and not its size. The other quantities are unchecked. No measured shift was compared for Ca. No measured shift was compared for U.", "limits": "There is no silicon channel, gate metal or fixed charge, and the layer was put at the interface by hand. The potentials have no explicit long-range electrostatics. PET-MAD's energies favour large dipoles more than r²SCAN's do, so it probably exaggerates differences between layers. The slab's free faces can set its gap. The melt's height is fixed by an assumed volume for each oxide, which the added thickness mostly repeats.", "note": "This is one small glass. Its step scatters from glass to glass by 0.6 to 1.2 V, depending on the layer, so only the mean of many is a prediction. A state's shares are as the DFT code divides it among the atoms, and another division would give other shares.", "zero_of_the_shifts": "The blank only adds HfO₂ to HfO₂, which should shift nothing, yet its vacuum step lies 0.26 ± 0.05 V from that of the stack with no layer, for an unknown cause. So the zero of these shifts is unsure by about that much, and those from the blank were mostly more negative than the measured ones.", "threshold_shift_of_all_cells_V": {"mean": -0.321, "standard_error": 0.074, "cells": 124, "mean_from_the_stack_with_no_layer": -0.041}, "r2SCAN": {"vacuum_step_hafnia_less_silica_eV": -0.559, "slab_gap_eV": 0.446, "highest_filled_state_shares": {"O": 0.96, "Si": 0.0, "Hf": 0.04, "Ca": 0.0, "U": 0.0}, "lowest_empty_state_shares": {"O": 0.11, "Si": 0.0, "Hf": 0.0, "Ca": 0.0, "U": 0.89}, "threshold_shift_V": -0.731, "largest_force_left_eV_per_angstrom": 0.08, "dopants": {"Ca": {"effective_coordination_number": 5.28, "oxygen_bond_angstrom": 2.379, "share_of_its_oxygens_on_Si": 0.26, "share_of_its_oxygens_on_Hf": 0.7}, "U": {"effective_coordination_number": 5.33, "oxygen_bond_angstrom": 2.08, "share_of_its_oxygens_on_Si": 0.22, "share_of_its_oxygens_on_Hf": 0.7}}, "Si_O_Si_bridges": 43, "oxygens_on_one_Si": 10, "O_O_bonds": 0}, "structure_from_the_learned_potentials": {"cell_angstrom": [10.5, 10.5, 29.0], "elements": "O O O Si O Si Si Si Si O O O Si O O Si O O Si O Si O O Si O Si O Si O Si O O O O O Si O O Si O Si O O O O O O Si O O O O O O O Si O Si Si Si Si O Si O O O O O Si O O O O Hf O Hf Hf O O O O O O O O O Hf Hf O O O Hf O Hf O O O O Hf O Hf O O O Hf O Hf Hf O O O O Hf Hf Hf O Hf Hf O Hf O O O Hf Hf Hf O O O Hf O Hf O O O O O O O O Hf O O O O O Ca O O O O O Ca O O O O U Ca U O O O U O O Ca U", "tags": "101001111001011111000011000010001111110101010010000100011110101101010100221221221222211121211122222122112111212212211112111122121221112121111222111111111111111111111111", "positions_angstrom": [[2.169, 3.513, 12.521], [8.64, 5.703, 7.293], [2.573, 9.916, 8.659], [5.654, 4.928, 6.483], [6.681, 10.021, 8.592], [6.2, 1.035, 8.834], [9.64, 3.648, 10.356], [1.436, 4.787, 11.794], [1.346, 4.661, 8.9], [6.353, 4.644, 7.929], [8.553, 8.902, 7.174], [9.442, 2.137, 10.875], [1.719, 0.686, 8.274], [9.883, 10.32, 11.846], [6.473, 6.174, 11.331], [10.01, 0.651, 10.437], [5.264, 1.25, 10.199], [9.15, 10.203, 9.406], [2.967, 1.622, 5.705], [2.766, 3.223, 5.394], [8.082, 9.222, 8.672], [2.188, 3.916, 7.762], [7.749, 7.869, 9.555], [3.492, 3.753, 13.424], [8.873, 7.211, 5.146], [7.969, 4.474, 8.14], [9.904, 9.843, 5.134], [2.728, 4.519, 6.347], [6.885, 4.97, 13.683], [0.227, 0.651, 5.675], [0.451, 7.987, 6.515], [4.494, 1.259, 5.211], [6.417, 3.444, 11.583], [7.376, 1.926, 9.56], [8.363, 4.452, 9.714], [2.653, 8.408, 9.166], [0.946, 1.015, 9.709], [6.194, 8.881, 11.48], [8.563, 2.838, 5.752], [4.376, 2.35, 13.519], [8.208, 5.837, 5.722], [7.175, 0.956, 12.173], [2.876, 1.287, 7.299], [5.546, 0.09, 14.181], [8.455, 3.114, 7.366], [5.592, 3.574, 5.618], [10.322, 4.517, 11.559], [9.53, 8.482, 5.961], [0.432, 0.506, 7.29], [6.58, 5.996, 5.675], [1.726, 0.815, 5.012], [2.107, 4.886, 10.304], [4.114, 5.325, 6.609], [0.811, 6.047, 8.301], [7.326, 1.817, 5.336], [7.198, 7.619, 11.072], [4.005, 10.392, 12.11], [4.176, 0.665, 13.549], [4.538, 8.98, 11.461], [1.43, 6.865, 7.049], [6.568, 1.951, 11.0], [1.761, 5.754, 5.898], [6.08, 4.889, 12.272], [0.156, 3.608, 9.115], [8.563, 4.352, 5.066], [4.094, 7.824, 12.509], [5.712, 1.647, 7.45], [4.101, 8.487, 9.992], [5.797, 2.002, 5.879], [9.513, 9.078, 14.146], [2.737, 7.598, 7.68], [9.898, 2.016, 5.371], [8.199, 2.983, 22.174], [9.673, 9.982, 23.559], [9.791, 8.287, 19.71], [9.675, 2.982, 23.559], [1.836, 8.232, 22.456], [7.144, 8.413, 20.275], [0.469, 4.73, 23.926], [2.949, 6.482, 22.171], [9.759, 0.574, 18.676], [5.67, 6.484, 21.977], [8.528, 1.234, 23.987], [3.276, 4.732, 23.985], [8.197, 6.485, 22.175], [2.019, 6.434, 18.43], [4.544, 2.382, 18.188], [0.627, 9.992, 19.748], [0.468, 8.233, 23.929], [9.077, 8.886, 17.073], [5.669, 9.982, 21.978], [5.762, 10.071, 19.879], [7.44, 5.96, 19.212], [3.024, 5.007, 16.919], [0.422, 2.982, 21.971], [5.717, 1.232, 23.934], [2.951, 2.982, 22.17], [8.528, 8.234, 23.988], [4.423, 2.981, 23.561], [1.126, 4.162, 17.068], [7.086, 1.234, 22.463], [3.275, 1.233, 23.984], [4.466, 8.532, 19.71], [1.494, 1.297, 20.203], [7.088, 4.733, 22.461], [6.993, 8.448, 14.625], [3.293, 8.013, 18.346], [0.628, 6.558, 19.793], [0.42, 9.981, 21.972], [4.809, 3.959, 16.666], [0.42, 6.483, 21.972], [8.529, 4.735, 23.986], [7.275, 6.448, 15.06], [7.084, 8.234, 22.464], [1.838, 4.731, 22.456], [1.792, 9.494, 18.086], [5.949, 9.878, 16.11], [2.49, 0.187, 16.48], [4.414, 6.323, 17.78], [4.42, 9.982, 23.562], [1.303, 4.703, 20.317], [4.034, 9.165, 16.641], [9.848, 6.222, 18.069], [9.378, 0.46, 16.726], [1.837, 1.233, 22.455], [9.673, 6.483, 23.558], [4.971, 6.597, 14.852], [5.717, 4.732, 23.931], [3.223, 3.872, 18.733], [4.42, 6.481, 23.561], [5.672, 2.982, 21.977], [6.08, 5.213, 17.892], [4.478, 4.823, 12.623], [6.857, 7.091, 16.962], [3.275, 8.232, 23.983], [6.21, 3.421, 18.826], [0.468, 1.233, 23.926], [7.093, 0.988, 20.42], [4.418, 0.916, 19.434], [1.743, 8.22, 20.311], [1.401, 3.054, 19.122], [2.948, 9.983, 22.171], [8.197, 9.983, 22.174], [5.716, 8.232, 23.936], [7.389, 4.644, 16.408], [1.48, 8.042, 10.162], [8.135, 2.651, 19.742], [6.698, 9.697, 18.0], [2.259, 6.725, 15.98], [3.073, 4.506, 14.788], [9.268, 6.079, 15.371], [2.491, 1.811, 17.537], [6.304, 2.773, 15.264], [9.893, 3.512, 18.735], [1.626, 6.106, 12.67], [1.744, 8.272, 13.995], [5.25, 1.213, 16.625], [3.215, 7.053, 14.176], [0.403, 8.08, 12.0], [8.068, 9.859, 13.281], [9.243, 2.595, 16.302], [0.574, 0.02, 15.941], [8.406, 7.907, 12.115], [8.07, 7.854, 18.567], [2.962, 0.454, 14.559], [7.79, 0.418, 15.391], [0.234, 7.923, 15.804], [9.585, 4.492, 16.908]]}, "structure_after_r2SCAN": {"cell_angstrom": [10.5, 10.5, 29.0], "elements": "O O O Si O Si Si Si Si O O O Si O O Si O O Si O Si O O Si O Si O Si O Si O O O O O Si O O Si O Si O O O O O O Si O O O O O O O Si O Si Si Si Si O Si O O O O O Si O O O O Hf O Hf Hf O O O O O O O O O Hf Hf O O O Hf O Hf O O O O Hf O Hf O O O Hf O Hf Hf O O O O Hf Hf Hf O Hf Hf O Hf O O O Hf Hf Hf O O O Hf O Hf O O O O O O O O Hf O O O O O Ca O O O O O Ca O O O O U Ca U O O O U O O Ca U", "tags": "101001111001011111000011000010001111110101010010000100011110101101010100221221221222211121211122222122112111212212211112111122121221112121111222111111111111111111111111", "positions_angstrom": [[2.218, 3.415, 12.417], [8.64, 5.703, 7.293], [2.556, 9.91, 8.686], [5.654, 4.928, 6.483], [6.681, 10.021, 8.592], [6.212, 1.031, 8.816], [9.65, 3.628, 10.349], [1.46, 4.714, 11.766], [1.346, 4.659, 8.89], [6.353, 4.644, 7.929], [8.553, 8.902, 7.174], [9.452, 2.12, 10.88], [1.719, 0.686, 8.274], [9.936, 10.296, 11.833], [6.514, 6.11, 11.228], [10.026, 0.646, 10.425], [5.31, 1.238, 10.191], [9.16, 10.165, 9.435], [2.967, 1.622, 5.705], [2.766, 3.223, 5.394], [8.082, 9.222, 8.672], [2.188, 3.916, 7.762], [7.772, 7.823, 9.474], [3.596, 3.609, 13.248], [8.873, 7.211, 5.146], [7.969, 4.474, 8.14], [9.904, 9.843, 5.134], [2.728, 4.519, 6.347], [6.978, 4.834, 13.53], [0.227, 0.651, 5.675], [0.451, 7.987, 6.515], [4.494, 1.259, 5.211], [6.512, 3.388, 11.468], [7.44, 1.866, 9.511], [8.379, 4.442, 9.713], [2.713, 8.392, 9.145], [0.952, 1.026, 9.708], [6.275, 8.806, 11.424], [8.563, 2.838, 5.752], [4.486, 2.216, 13.29], [8.208, 5.837, 5.722], [7.264, 0.917, 12.142], [2.876, 1.287, 7.299], [5.542, -0.127, 13.998], [8.455, 3.114, 7.366], [5.592, 3.574, 5.618], [10.345, 4.468, 11.567], [9.53, 8.482, 5.961], [0.432, 0.506, 7.29], [6.58, 5.996, 5.675], [1.726, 0.815, 5.012], [2.114, 4.886, 10.288], [4.114, 5.325, 6.609], [0.811, 6.047, 8.301], [7.326, 1.817, 5.336], [7.257, 7.537, 10.982], [4.009, 10.272, 11.942], [4.219, 0.548, 13.366], [4.611, 8.879, 11.345], [1.43, 6.865, 7.049], [6.652, 1.879, 10.96], [1.761, 5.754, 5.898], [6.147, 4.807, 12.14], [0.165, 3.598, 9.113], [8.563, 4.352, 5.066], [4.178, 7.707, 12.376], [5.712, 1.647, 7.45], [4.214, 8.434, 9.858], [5.797, 2.002, 5.879], [9.614, 8.908, 14.002], [2.737, 7.598, 7.68], [9.898, 2.016, 5.371], [8.257, 2.69, 21.899], [9.73, 9.689, 23.284], [9.871, 8.039, 19.46], [9.732, 2.689, 23.284], [1.893, 7.939, 22.18], [7.219, 8.15, 20.006], [0.526, 4.437, 23.651], [3.006, 6.189, 21.896], [9.839, 0.367, 18.455], [5.727, 6.191, 21.702], [8.585, 0.94, 23.712], [3.334, 4.439, 23.71], [8.255, 6.192, 21.9], [2.137, 6.112, 18.216], [4.724, 2.154, 17.97], [0.71, 9.723, 19.497], [0.526, 7.94, 23.654], [9.178, 8.687, 16.816], [5.726, 9.69, 21.703], [5.816, 9.828, 19.631], [7.627, 5.738, 18.956], [3.164, 4.76, 16.744], [0.48, 2.688, 21.696], [5.774, 0.939, 23.659], [3.008, 2.69, 21.895], [8.586, 7.942, 23.712], [4.48, 2.688, 23.286], [1.223, 3.939, 16.748], [7.144, 0.941, 22.188], [3.333, 0.94, 23.709], [4.549, 8.285, 19.391], [1.598, 1.006, 19.918], [7.145, 4.44, 22.186], [7.091, 8.313, 14.479], [3.338, 7.746, 18.083], [0.722, 6.268, 19.546], [0.477, 9.688, 21.697], [4.974, 3.745, 16.464], [0.478, 6.19, 21.697], [8.587, 4.442, 23.711], [7.394, 6.31, 14.863], [7.142, 7.941, 22.189], [1.895, 4.438, 22.18], [1.776, 9.172, 17.744], [5.972, 9.666, 15.902], [2.498, -0.028, 16.225], [4.541, 6.083, 17.582], [4.477, 9.689, 23.287], [1.377, 4.411, 20.041], [4.098, 9.003, 16.386], [10.003, 6.024, 17.764], [9.41, 0.254, 16.522], [1.894, 0.94, 22.18], [9.731, 6.19, 23.283], [5.138, 6.483, 14.685], [5.775, 4.439, 23.656], [3.334, 3.596, 18.499], [4.478, 6.188, 23.286], [5.73, 2.689, 21.702], [6.207, 4.986, 17.697], [4.54, 4.728, 12.459], [6.943, 6.875, 16.761], [3.333, 7.939, 23.708], [6.372, 3.194, 18.621], [0.526, 0.94, 23.651], [7.175, 0.712, 20.128], [4.482, 0.657, 19.153], [1.829, 7.95, 20.005], [1.513, 2.768, 18.867], [3.005, 9.69, 21.896], [8.254, 9.69, 21.9], [5.774, 7.939, 23.661], [7.545, 4.482, 16.193], [1.619, 7.989, 10.209], [8.321, 2.339, 19.53], [6.827, 9.469, 17.754], [2.467, 6.562, 15.847], [3.225, 4.36, 14.626], [9.398, 5.888, 15.138], [2.612, 1.573, 17.28], [6.577, 2.583, 15.062], [10.005, 3.299, 18.434], [1.664, 6.013, 12.685], [1.94, 8.229, 13.993], [5.53, 1.052, 16.425], [3.336, 6.868, 14.023], [0.538, 8.089, 12.031], [8.152, 9.723, 13.164], [9.193, 2.382, 16.077], [0.584, -0.069, 15.705], [8.486, 7.782, 12.012], [8.157, 7.661, 18.331], [2.987, 0.43, 14.361], [7.892, 0.257, 15.059], [0.389, 7.704, 15.718], [9.701, 4.278, 16.634]]}, "run_times": ["melt and quench of 2 cells with the learned potential PET-MAD, 64 runs (168 atoms): 3,967 to 7,503 s each on 4 vCPUs (AMD EPYC).", "r²SCAN relaxation, 128 runs (168 atoms): 435 to 2,648 s each on 16 vCPUs (AMD EPYC, Intel Xeon).", "HSE06 single point, 4 runs (168 atoms): 721 to 2,052 s each on 16 vCPUs (AMD EPYC, Intel Xeon)."]}